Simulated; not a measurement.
{"formula": "BaMg2N2", "space_group": "P-3m1", "property": "spin–orbit splittings at the band edges", "method": {"name": "r²SCAN with spin–orbit coupling", "program": "dft", "known_error": "In our tests on 11 semiconductors with no atom heavier than tellurium, r²SCAN's split-off energies were typically 5% under the measured ones (in Carrier and Wei, arXiv:cond-mat/0403409), while its gaps are usually too narrow, and its spin splittings have had only one test against measurement (Sakano et al., arXiv:1205.3005)."}, "notes": ["The bands, and so the gap, were made self-consistent with spin–orbit coupling, with no atom moved.", "The crystal has an inversion, which with time reversal keeps every level twofold, so no band's spins are split.", "The remaining notes are on the crystal's structure and ground state.", "The gap in r²SCAN is typically 20 to 30% too narrow, by our tests."], "structure": {"cell": {"a": 3.679, "c": 6.701}, "sites": [["Ba", "1a", 0, 0, 0], ["Mg", "2d", "1/3", "2/3", 0.3775], ["N", "2d", "1/3", "2/3", 0.7057]], "relaxed_in": "r²SCAN", "starting_structure": "a calculated one from the Open Quantum Materials Database"}, "values": {"r²SCAN_gap_without_the_coupling_eV": 1.34, "r²SCAN_gap_with_the_coupling_eV": 1.34, "valence_top_at": "Γ", "conduction_bottom_at": "M", "valence_spin_splitting_meV": 0, "valence_spin_splitting_coefficient_α_eV_Å": 0, "conduction_spin_splitting_meV": 0, "conduction_spin_splitting_coefficient_α_eV_Å": 0}, "ground_state": {"method": "r²SCAN", "program": "dft", "energy_above_hull_meV_per_atom": 79, "magnetic_order": "none"}, "notes_on_the_results": {"notes": ["Without the coupling, the valence edge at Γ has three levels within 116 meV. With it, the second pair of levels there lies 113 meV lower than the first, and the third 138 meV lower. The closest fit to one threefold level has a split-off energy of 37 meV. That doesn't count as a value, since unrelated levels can fit so small an energy by chance.", "Without the coupling, the conduction edge isn't a threefold level that lies clear of the other bands, so it gets no split-off energy."]}, "run_times": {"this_property": ["r²SCAN+SOC single point with band energies (5 atoms, 144 k-points, with a search for the band edges over many further k-points): 9 s on 16 vCPUs (AMD EPYC)."]}}